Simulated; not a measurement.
{"formula": "Ca2Nb2O7", "space_group": "C2/m", "property": "Seebeck coefficient against doping and temperature", "of": {"carriers": "holes"}, "method": {"name": "Boltzmann equation at a constant relaxation time, on r²SCAN's bands with spin–orbit coupling", "program": "The DFT code and BoltzTraP2 26.3.1", "known_error": "In our only tests with gaps over 1 eV in r²SCAN, on three oxides and TiCoSb, whose gaps reach 2.2 eV, it fell short of all 14 measured coefficients, typically by a third."}, "notes": ["BoltzTraP2 interpolated the bands from 277 k-points that symmetry leaves distinct, and misses further points near the edges by about 2 meV.", "Each mass is that of one parabolic band with as many holes and the same conductivity or Seebeck coefficient.", "The values without an axis are for grains of all orientations side by side. In so low a symmetry the axes are the conductivity's principal ones, which are found anew at each doping and temperature.", "While one sign of carrier conducts, the coefficient depends on how the relaxation time changes with energy, and not on its length. The second set of values has scattering in proportion to the density of states, which in doped crystals missed measurements by more, nearly always falling short, and sometimes had the wrong sign.", "Doping only moves the Fermi level in the static crystal's bands, which is crude at 10²¹ per cm³. Phonon drag and polarons are left out, and whether the crystal can be so doped or so heated isn't calculated.", "The remaining notes are on the crystal's structure and ground state.", "In a wide-gap oxide of Ti, V, Nb, Ta, Mo or W, the gap in r²SCAN is typically 0 to 15% below the measured edge of absorption, by our tests."], "caution": "Some of these results are doubtful; see the notes after them.", "structure": {"cell": {"a": 6.793, "b": 9.64, "c": 5.471, "beta": 101.02}, "sites": [["Ca", "4g", 0, 0.312, 0], ["Nb", "4i", 0.2532, 0, 0.3938], ["O", "2c", 0, 0, 0.5], ["O", "4i", 0.4321, 0, 0.7093], ["O", "8j", 0.2298, 0.1592, 0.2078]], "relaxed_in": "r²SCAN", "starting_structure": "a calculated one from the Alexandria database"}, "values": {"net_doping_per_cm3": [1e+18, 1e+19, 1e+20, 1e+21], "seebeck_coefficient_microvolt_per_K": {"300 K": [741, 543, 349, 171], "600 K": [838, 639, 441, 247], "900 K": [885, 686, 488, 291]}, "seebeck_coefficient_with_scattering_by_density_of_states_microvolt_per_K": {"300 K": [615, 418, 228, 78], "600 K": [751, 552, 355, 169], "900 K": [820, 622, 424, 230]}, "seebeck_coefficient_by_axis_microvolt_per_K": {"best conducting": {"300 K": [739, 541, 346, 167], "600 K": [830, 632, 434, 239], "900 K": [876, 678, 480, 283]}, "second": {"300 K": [719, 521, 327, 155], "600 K": [828, 630, 432, 240], "900 K": [880, 682, 484, 288]}, "third": {"300 K": [787, 589, 392, 201], "600 K": [862, 664, 466, 269], "900 K": [902, 704, 505, 308]}}, "conductivity_over_relaxation_time_1e18_per_ohm_m_s": {"300 K": [0.0088, 0.088, 0.86, 7.5], "600 K": [0.0051, 0.051, 0.51, 4.7], "900 K": [0.0036, 0.036, 0.36, 3.4]}, "conductivity_over_relaxation_time_by_axis_1e18_per_ohm_m_s": {"best conducting": {"300 K": [0.012, 0.12, 1.2, 10], "600 K": [0.0069, 0.069, 0.68, 6.3], "900 K": [0.0046, 0.046, 0.46, 4.4]}, "second": {"300 K": [0.009, 0.089, 0.87, 6.9], "600 K": [0.0046, 0.046, 0.45, 4.1], "900 K": [0.0031, 0.031, 0.31, 2.9]}, "third": {"300 K": [0.0051, 0.051, 0.51, 5.2], "600 K": [0.0039, 0.039, 0.39, 3.8], "900 K": [0.003, 0.03, 0.3, 2.9]}}, "fermi_level_below_the_valence_band_top_eV": {"300 K": [-0.15, -0.09, -0.03, 0.04], "600 K": [-0.38, -0.26, -0.14, -0.02], "900 K": [-0.64, -0.46, -0.28, -0.1]}, "conductivity_mass_in_electron_masses": {"300 K": [3.2, 3.2, 3.3, 3.7], "600 K": [5.5, 5.5, 5.5, 6.0], "900 K": [7.9, 7.9, 7.9, 8.2]}, "seebeck_mass_in_electron_masses": {"300 K": [6.8, 6.8, 7.0, 7.4], "600 K": [7.2, 7.2, 7.2, 7.2], "900 K": [6.9, 6.9, 6.9, 6.8]}, "highest_power_factor_over_relaxation_time_1e10_W_per_m_K2_s": {"300 K": 22, "600 K": 29, "900 K": 29}, "doping_at_that_power_factor_per_cm3": {"300 K": 1e+21, "600 K": 1e+21, "900 K": 1e+21}, "seebeck_coefficient_at_that_power_factor_microvolt_per_K": {"300 K": 171, "600 K": 247, "900 K": 291}, "gap_of_these_bands_eV": 4.59}, "ground_state": {"method": "r²SCAN", "program": "dft", "energy_above_hull_meV_per_atom": 30, "magnetic_order": "none"}, "notes_on_the_results": {"notes": ["The bands have a gap of 4.59 eV, against a gap of 4.60 eV without spin–orbit coupling.", "Within 0.3 eV of their top, the valence bands have maxima at the zone-boundary point k = (0, 1, 0.5) (one valley), at the zone-boundary point k = (0, 1, 0) (one valley, 0.03 eV lower), at a point near k = (0.39, 0, 0.18) (2 valleys, 0.04 eV lower), at Γ (one valley, 0.14 eV lower) and further off at other points. Here k is in the reciprocal axes of the conventional cell. Valleys with a barrier of under 15 meV between them count as one.", "The highest power factor is sought among the dopings of 10¹⁷ to 10²¹ per cm³ that give the coefficient the carriers' own sign, and leave the Fermi level within 0.5 eV of the gap. At 300, 600 and 900 K it is still rising at one of those limits.", "The remaining notes are on the crystal's structure and ground state.", "The crystal lies 30 meV per atom above another structure of this formula, in space group Pna2_1."]}, "run_times": {"this_property": ["r²SCAN+SOC single point with band energies, 2 runs (11 atoms, 60 k-points): 16 s (bands at 74 k-points) and 40 s (bands at 243 k-points) on 16 vCPUs (AMD EPYC).", "BoltzTraP2, band interpolation and Boltzmann transport (11 atoms, 12 bands, 277 irreducible k-points): 8 s on 4 vCPUs (AMD EPYC).", "BoltzTraP2, band interpolation and search for valleys (11 atoms, 12 bands, 277 irreducible k-points): 3 s on 4 vCPUs (AMD EPYC).", "Together these used 16 vCPU-minutes."]}}